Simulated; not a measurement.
{"formula": "CrFeP", "space_group": "Pnma", "property": "Bader charges", "method": {"name": "r²SCAN, with Bader's analysis of the density", "program": "our DFT code", "known_error": "In our tests on over 100 crystals, our DFT code's and VASP's mean charges of an element differed by 0.01 e in the median, and by about 0.3 e at most, in perchlorates, where our DFT code's match a calculation with all the electrons."}, "notes": ["A Bader charge is not an oxidation state: in a salt it's usually smaller, and in an alloy it also counts how the atoms share the space.", "Our own script averages the atoms' charges, and gives any maximum of the density on a bond between two like atoms of a non-metal or metalloid to those atoms.", "The remaining notes are on the crystal's structure and ground state.", "r²SCAN's large moments can open a gap in a chalcogenide or pnictide of Fe, Co or Ni that is really a metal, as FeSe is, though a real gap may also be over twice as wide.", "r²SCAN can choose the wrong magnetic order, or give one to a crystal that really has none."], "structure": {"cell": {"a": 5.854, "b": 3.576, "c": 6.566}, "sites": [["Cr", "4c", 0.0211, 0.25, 0.175], ["Fe", "4c", 0.1443, 0.25, 0.563], ["P", "4c", 0.2752, 0.25, 0.876]], "relaxed_in": "r²SCAN", "starting_structure": "a measured one from the Crystallography Open Database"}, "values": {"mean_charges_e": {"Cr": 0.97, "Fe": 0.05, "P": -1.02}, "mean_basin_volumes_Å3": {"Cr": 9.8, "Fe": 10.3, "P": 14.3}}, "ground_state": {"method": "r²SCAN", "program": "our DFT code", "energy_above_hull_meV_per_atom": 0, "magnetic_order": "antiferromagnetic"}, "run_times": {"this_property": ["Our DFT code, r²SCAN single point with Bader charges (12 atoms, 280 k-points, spin-polarised): 2.8 min on 4 vCPUs (AMD EPYC)."]}}